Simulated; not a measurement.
{"formula": "Ba2SnVO6", "space_group": "I4/mmm", "property": "band gap", "method": {"name": "HSE06, without phonons or spin–orbit coupling, but for the values that name the coupling", "program": "dft", "known_error": "In our tests on seven magnetic oxides of Ti or V, HSE06's gap was 0.9 to 2.2 eV wider than the measured one."}, "notes": ["Whether the gap is direct is judged in the zone of the magnetic cell, which is twice as large as the crystal's primitive cell and folds its bands.", "Excitations within a partly filled d shell can absorb light far below this gap.", "That is with the moments along c, and is only an estimate, since a magnet's band edges may be other states in the two methods.", "The remaining notes are on the crystal's structure and ground state.", "r²SCAN+U can choose the wrong magnetic order, or give one to a crystal that really has none.", "A U can give moments to a compound with one d electron that really has none, as it does the metal SrVO₃, and VO₂, whose ions really pair."], "values": {"band_gap_eV": 2.81, "gap_type": "direct", "least_direct_gap_eV": 2.81, "band_gap_with_spin_orbit_eV": 2.81, "sizes_of_the_largest_moments_within_atomic_spheres_μB": {"V": 0.79}}, "structure": {"cell": {"a": 5.768, "c": 7.969}, "sites": [["Ba", "4d", 0, 0.5, 0.25], ["Sn", "2a", 0, 0, 0], ["V", "2b", 0, 0, 0.5], ["O", "4e", 0, 0, 0.2656], ["O", "8h", 0.2523, 0.2523, 0]], "relaxed_in": "r²SCAN+U (U = 1 eV on V)", "starting_structure": "a calculated one from the Alexandria database"}, "ground_state": {"method": "r²SCAN+U", "program": "dft", "energy_above_hull_meV_per_atom": 86, "band_gap_eV": 1.2, "band_gap_with_spin_orbit_eV": 1.2, "magnetic_order": "antiferromagnetic"}, "notes_on_the_results": {"notes": ["Spin–orbit coupling doesn't change the gap in r²SCAN+U on this structure, and so is taken not to change HSE06's."]}, "run_times": {"this_property": ["HSE06 single point (20 atoms, 32 k-points, spin-polarised): 20 s on 16 vCPUs (AMD EPYC)."]}}